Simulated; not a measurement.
{"formula": "V3OF5", "space_group": "C2/m", "property": "magnetic ordering temperature, exchange couplings and magnons", "method": {"name": "r²SCAN+U (U = 1 eV on V) fit to collinear orders' energies, with a classical Monte Carlo", "program": "The DFT code and UppASD 6.0.2", "known_error": "On oxides and fluorides with a U it was mostly too low, and came within a quarter of the measured ordering temperature for 7 of 9 in our first test but only 1 of 11 in a second, where it gave 0.1 to 2 times the measured one, and it was far too high for a ferromagnetic iodide."}, "notes": ["The couplings are from the energies of collinear orders, with the relaxed crystal held. 102 runs were made, in cells of up to 36 atoms. The k-meshes have 48 to 96 points.", "The Curie–Weiss temperature is much rougher than an ordering temperature, and can have the wrong sign where couplings compete.", "With a U the couplings and magnons may still be too strong. Classical spins order too low, which can hide that in the temperature.", "An element's sites are numbered as they come in the structure.", "The remaining notes are on the crystal's structure and ground state.", "In our tests on five chlorides and bromides, the gap in r²SCAN with a U was up to 1.5 eV too narrow. We have tested no fluoride, whose gap may be several eV too narrow.", "r²SCAN+U can choose the wrong magnetic order, or give one to a crystal that really has none."], "caution": "Some of these results are doubtful; see the notes after them.", "structure": {"cell": {"a": 9.179, "b": 6.804, "c": 7.313, "beta": 110.74}, "sites": [["V", "2a", 0, 0, 0], ["V", "2c", 0, 0, 0.5], ["V", "4i", 0.3153, 0, 0.3382], ["V", "4i", 0.3353, 0, 0.8309], ["O", "4i", 0.0964, 0, 0.2937], ["F", "4g", 0, 0.3013, 0], ["F", "4i", 0.2324, 0, 0.0368], ["F", "4i", 0.4457, 0, 0.6336], ["F", "8j", 0.1681, 0.1999, 0.663]], "relaxed_in": "r²SCAN+U (U = 1 eV on V)", "starting_structure": "a calculated one from the Alexandria database"}, "values": {"neel_temperature_K": null}, "ground_state": {"method": "r²SCAN+U", "program": "dft", "energy_above_hull_meV_per_atom": 31, "magnetic_order": "antiferromagnetic"}, "notes_on_the_results": {"notes": ["The fit is too poor for any of the figures below to be given as a value. Such a misfit comes from couplings of more than two spins, from orbitals that are filled differently in different orders, or from longer couplings than could be fitted.", "They are fitted to E = −Σ J e·e over pairs of unit vectors, so a positive J favours parallel spins. There are 8 couplings, out to 3.7 Å, which take in those of longer bonds. Of the couplings, 3 are too small to tell from none, and taken as none. The fit misses the energies by 6.0 meV per spin, where those energies span 93 meV per spin. The spins are V1 2.4, V2 2.4, V3 2.6 and V4 3.0 μB, by the orders' net moments.", "The chief couplings in meV, each with the first atom's number of such neighbours and how their spins lie: V1–V3 +53.7 (2 at 3.07 Å, parallel); V4–V4 −14.5 (1 at 3.16 Å, opposed); V2–V4 −7.1 (2 at 3.17 Å, opposed); V2–V3 +76.0 (2 at 3.49 Å, parallel); V1–V2 +32.5 (2 at 3.66 Å, parallel).", "All of one atom's couplings add up to: V1 +173, V2 +231, V3 +130, V4 +21.6 meV. In such a sum each counts as positive where it favours this order. In the model, parallel spins lie 9.5 meV per spin above this order, with the structure held.", "In the model this order is stable against every small turn, so no spiral, canting or other order lies lower.", "In a classical Monte Carlo (UppASD) it orders at 60 K, against 647 K in mean field. In one direction its order has next to no stiffness, since its layers or chains are hardly coupled or since couplings cancel, and a lone layer or chain of such spins never quite orders. So the Monte Carlo's figure is only an estimate: the temperature at which the order spreads across the finite sample that was simulated, or across one of its layers. Whether and where the real crystal orders would depend on its anisotropy and on quantum fluctuations, which are left out. The Curie–Weiss temperature is +320 K.", "Magnons, by UppASD's linear spin-wave theory without anisotropy: their band is 244 meV wide, and long waves travel at 4.7 km/s in the fastest direction. The long waves' speed in the slowest direction couldn't be settled.", "With the same couplings, quantum spins that all had one S would have mean-field and Curie–Weiss temperatures (S + 1)/S times as large as these classical ones. But the model's moments differ in size, and if the real spins do too, no such factor holds."]}, "run_times": {"this_property": ["r²SCAN+U single point, 102 runs (spin-polarised): from 11 s (18 atoms, 96 k-points) to 97 s (36 atoms, 60 k-points) on 16 vCPUs, summing to 71 min.", "UppASD, classical Heisenberg Monte Carlo temperature scan with the model's ground state and spin waves (12 spins and 18 couplings per cell, supercells of some thousands of spins): 45 s on 16 vCPUs (AMD EPYC).", "Together these used 19 vCPU-hours."]}}